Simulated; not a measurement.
{"formula": "YbGa2Al2", "space_group": "I4/mmm", "property": "electric field gradients and quadrupole couplings", "method": {"name": "r²SCAN", "program": "dft", "known_error": "In our tests on 74 crystals, 83 quadrupole couplings of various elements lay typically 10% from the measured ones, and within 25% four times in five, though small ones can be far off."}, "notes": ["The gradients are for atoms at rest. Vzz is the tensor's principal value of largest size. A coupling is the size of eQVzz/h, for the isotope's tabulated quadrupole moment Q (Stone, IAEA, INDC(NDS)-0833, 2021).", "Spin–orbit coupling is left out, which can move the gradients at and beside Yb. In our tests it moved some heavy elements' by next to nothing, and Bi's in Bi₂Se₃ by over half.", "The remaining notes are on the crystal's structure and ground state.", "r²SCAN binds trivalent Yb too weakly, by about 0.6 eV for each Yb atom beyond its usual error, and divalent YbCl₂ by 0.4, in our tests against measurement. It also puts Yb's filled 4f levels too high, which narrows the gap of a compound of divalent Yb or closes it."], "caution": "Some of these results are doubtful; see the notes after them.", "values": {"sites": {"Yb": {"Vzz_1e21_V_per_m2": null}, "Ga": {"Vzz_1e21_V_per_m2": 0.47, "asymmetry": 0.0, "isotope": "69Ga", "quadrupole_coupling_size_MHz": 1.96, "highest_NQR_line_MHz": 0.979}, "Al": {"Vzz_1e21_V_per_m2": -1.17, "asymmetry": 0.0, "Vzz_axis": "along c", "isotope": "27Al", "quadrupole_coupling_size_MHz": 4.17, "highest_NQR_line_MHz": 1.25}}}, "structure": {"cell": {"a": 4.179, "c": 10.897}, "sites": [["Yb", "2a", 0, 0, 0], ["Ga", "4e", 0, 0, 0.3884], ["Al", "4d", 0, 0.5, 0.25]], "relaxed_in": "r²SCAN", "starting_structure": "a calculated one from the Materials Project"}, "ground_state": {"method": "r²SCAN", "program": "dft", "energy_above_hull_meV_per_atom": 0, "magnetic_order": "none"}, "notes_on_the_results": {"notes": ["In 10²¹ V/m², Vzz comes out as +3.24 (asymmetry 0.00) at Yb. That isn't given as a value, since the f shell may be partly filled, and this calculation can't be relied on for which of its orbitals are filled.", "By Löwdin's projections, Al's p orbital along the axis of Vzz holds 0.74 electrons, and the two across it 0.63 each on average. These counts move charge from anions to cations, so they compare only between sites with like neighbours, and to about 0.03 electron. In our tests an imbalance of under 0.2 electron followed the gradient poorly.", "At Ga, a coarser mesh of k-points may change the gradient by up to a quarter, or by 0.04 × 10²¹ V/m² where it is small.", "The remaining notes are on the crystal's structure and ground state.", "Spin–orbit coupling takes the ground state's density of states at the Fermi level from 0.32 to 0.42 per eV per atom."]}, "run_times": {"this_property": ["r²SCAN single point with electric field gradients, 2 runs (5 atoms): 24 s (1,944 k-points) and 40 s (4,000 k-points) on 4 vCPUs.", "r²SCAN single point (5 atoms, 864 k-points): 10 s on 4 vCPUs (AMD EPYC).", "Together these used 4.9 vCPU-minutes."]}}